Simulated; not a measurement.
{"formula": "Ba5CaMg6", "space_group": "Immm", "property": "Bader charges", "method": {"name": "r²SCAN, with Bader's analysis of the density", "program": "our DFT code", "known_error": "In our tests on over 100 crystals, our DFT code's and VASP's mean charges of an element differed by 0.01 e in the median, and by about 0.3 e at most, in perchlorates, where our DFT code's match a calculation with all the electrons."}, "notes": ["A Bader charge is not an oxidation state: in a salt it's usually smaller, and in an alloy it also counts how the atoms share the space.", "Our own script averages the atoms' charges, and gives any maximum of the density on a bond between two like atoms of a non-metal or metalloid to those atoms.", "Electrons between the atoms, as in an electride, count as an atom's unless the density has a maximum there."], "structure": {"cell": {"a": 6.11, "b": 8.553, "c": 18.352}, "sites": [["Ba", "2a", 0, 0, 0], ["Ba", "4i", 0, 0, 0.3236], ["Ba", "4j", 0.5, 0, 0.1622], ["Ca", "2d", 0.5, 0, 0.5], ["Mg", "4h", 0, 0.2125, 0.5], ["Mg", "8l", 0, 0.2713, 0.1582]], "relaxed_in": "r²SCAN", "starting_structure": "a calculated one from the Alexandria database"}, "values": {"mean_charges_e": {"Ba": 0.89, "Ca": 1.2, "Mg": -0.94}, "mean_basin_volumes_Å3": {"Ba": 36.3, "Ca": 20.1, "Mg": 46.4}}, "ground_state": {"method": "r²SCAN", "program": "our DFT code", "energy_above_hull_meV_per_atom": 36, "magnetic_order": "none"}, "run_times": {"this_property": ["Our DFT code, r²SCAN single point with Bader charges (12 atoms, 192 k-points): 14 s on 16 vCPUs (AMD EPYC)."]}}